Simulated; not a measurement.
{"formula": "Sr3LaIr8", "space_group": "R3m", "property": "orbital make-up of the electronic states", "method": {"name": "r²SCAN, with Löwdin's projections of the states", "program": "our DFT code", "known_error": "In our tests on 61 crystals, our DFT code and VASP agreed within 0.05 eV on a centre and 1 point on a share nine times in ten, but another choice of orbitals often changes a share by 10 to 60% of itself, and typically moves a centre by 0.1 eV, or by 0.3 for an early metal's d and 0.7 for a metal's p."}, "notes": ["Our DFT code projects the states on free atoms' orbitals, made orthogonal by Löwdin's method, and our own script averages over energy, so counts and shares are approximate.", "A shell's centre is the mean energy of the middle 80% of its filled states, over all its element's atoms, and its marks are the means around their 10% and 90% points. Its count includes its share of the bonds, so a formally empty shell has one too.", "Energies are from the Fermi level, and states are counted down to −12 eV, or −17 for La 5d. A shell may have gaps between its marks, so its centre is a mean and needn't be a level. Weight in a distant band can pull a mark far out, and the centre too.", "Densities of states are of both spins, and are converged to about 5%, except beside narrow peaks and in dips. Those at the Fermi level are averaged over about 0.1 eV, so beside a steep edge they take in its tail.", "The rest of the states lies in shells that aren't named, such as most elements' outer s, or in no orbital, as between the atoms. Most metals' empty p shells aren't projected on, so their neighbours' counts and shares take in part of that weight.", "The empty d shell of Sr is projected on for the shares, and not for the counts.", "The d shells of Sr and La are wide enough to take in part of the neighbours' states, so their weight in the filled states and at the Fermi level can be too high.", "The f shell of La is empty in the free atom, so its count is mixed in from other states, and its weight in the filled states and at the Fermi level depends much on the projection.", "These states are calculated without spin–orbit coupling, which would split Ir 5d."], "caution": "The crystal's structure or ground state is in some doubt; see the notes after the results.", "structure": {"cell": {"a": 5.447, "c": 26.67}, "sites": [["Sr", "3a", 0, 0, 0], ["Sr", "3a", 0, 0, 0.1238], ["Sr", "3a", 0, 0, 0.4972], ["La", "3a", 0, 0, 0.6234], ["Ir", "3a", 0, 0, 0.3113], ["Ir", "3a", 0, 0, 0.8112], ["Ir", "9b", 0.1663, 0.8337, 0.895], ["Ir", "9b", 0.1673, 0.8327, 0.3939]], "relaxed_in": "r²SCAN", "starting_structure": "a calculated one from the Alexandria database"}, "values": {"filled_shells": {"La 5d": {"electrons_per_atom": 2.3, "centre_eV": -2.88, "lower_mark_eV": -5.2, "upper_mark_eV": -0.9}, "La 4f": {"electrons_per_atom": 0.3, "centre_eV": -1.82, "lower_mark_eV": -4.1, "upper_mark_eV": -0.4}, "Ir 5d": {"electrons_per_atom": 8.1, "centre_eV": -2.53, "lower_mark_eV": -4.6, "upper_mark_eV": -0.6}}, "states_at_the_fermi_level_per_eV_per_atom": 0.72, "mean_states_per_eV_per_atom_in_ranges_from_the_fermi_level": {"−1.5 to 0 eV": 1.21, "−0.3 to 0 eV": 0.84, "0 to 0.3 eV": 0.73, "0 to 1.5 eV": 0.58}, "shares_at_the_fermi_level_percent": {"Ir 5d": 89, "Sr 4d": 4, "La 5d": 2, "the rest": 5}, "states_at_the_fermi_level_per_eV_per_atom_of_its_element": {"Sr 4d": 0.11, "La 5d": 0.16, "La 4f": 0.042, "Ir 5d": 0.95}}, "ground_state": {"method": "r²SCAN", "program": "our DFT code", "energy_above_hull_meV_per_atom": 31, "magnetic_order": "ferromagnetic"}, "notes_on_the_results": {"notes": ["Within 1.5 eV of the Fermi level the density of states, per eV and atom and averaged over about 0.1 eV, is highest (1.88) at −0.75 eV. Within 1.5 eV of the Fermi level it is lowest (0.34) at +0.60 eV.", "The remaining notes are on the crystal's structure and ground state.", "DFT often gives a metal weak moments that the real one lacks, so this one's may not be real.", "Spin–orbit coupling takes the ground state's density of states at the Fermi level from 0.72 to 0.97 per eV per atom. So large a change may come from a sharp peak, and is then unreliable.", "Spin–orbit coupling takes the ground state's largest spin moment from 0.21 to 0.07 μB."]}, "run_times": {"this_property": ["Our DFT code, r²SCAN single point with density of states, 2 runs (12 atoms, 8×8×8 k-mesh, 14×14×14 k-mesh for the density of states, spin-polarised): 3.4 min each on 16 vCPUs (AMD EPYC).", "Of these, the runs added for the analysis of the shells (methods run: r²SCAN) used 54 vCPU-minutes.", "Of these, the runs added for the analysis of the Fermi level (methods run: r²SCAN) used 54 vCPU-minutes.", "A calculation may also rest on runs that weren't added for it."]}}